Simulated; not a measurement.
{"material": "amorphous Zr₀.₇Ti₀.₃O₁.₄₅N₀.₃₆ on Si", "family": "amorphous insulators on silicon, germanium and other cubic channels", "design": {"channel": "Si", "host": "Zr", "guest": "Ti", "share": 0.3, "nitrogen": 0.2}, "what": "one periodic stack of amorphous Zr₀.₇Ti₀.₃O₁.₄₅N₀.₃₆ and Si(001), with two interfaces", "formula": "Ti12Zr28N18O69Si88", "method": "A stack is periodic, with two abrupt interfaces on Si(001), and has no native oxide, interlayer, hydrogen or fixed charge. The insulator has just enough extra anions to take the electrons of the faces' cut bonds. The insulator was melted and quenched between the faces by the learned potential PET-MAD, with every mass set to 25 u, under restraints that keep the channel whole, its back bonds free of anions, the anions apart and the film unpolarised. Then r²SCAN relaxed it for up to about eight steps at one k-point, with the channel's inner planes held, and lined up the two sides by the potentials at their atoms. The insulator's edges are medians over 6 cells of the glass alone, which PET-MAD quenched and r²SCAN relaxed. They are from PBE0 with 1/ε∞ of exact exchange, in one snapshot of PET-MAD's zero-point and 300 K vibrations. The channel's edges are HSE06's at r²SCAN's lattice, with the valence edge raised as spin–orbit coupling raises r²SCAN's. The code is our DFT code, but for the channel's lattice and spin–orbit shift and the glass's ε∞, which are VASP's.", "check_against_measurements": {"summary": "This method failed its check, against internal photoemission from one group on 12 channels and photoemission from seven groups on silicon. Between channels, a change in the insulator's conduction edge over the channel's valence edge was 0.68 eV off (root mean square), where 0.5 was allowed and predicting no change gives 0.70. A change of insulator was 0.69 eV off for electrons, against 0.64, and 0.87 for holes, against 0.92. Without silica, both were about twice as far off as predicting no change. Against internal photoemission, the conduction edges of insulators other than silica lay 0.5 eV too low on silicon, on average, and 0.5 eV too high on germanium. Barriers for holes were 0.7 eV too high on average, and Al₂O₃'s and HfO₂'s on silicon 0.9 to 2.3 eV too high. Nine of the alloy channels weren't compared, SiGe among them. The channel's gap, which the barrier for electrons subtracts, is unchecked, as are the density, the permittivity and the bonds.", "properties": {}}, "caveats": ["The potential feels no long-range field, and it sets where the ions near the interface end up, and so the interface's dipole. Melting eight pairs again in r²SCAN moved their mean barriers by up to 0.7 eV, and the standard errors leave that out.", "A stack has a gap if r²SCAN gives it over 0.3 eV at its one k-point. The others are averaged in, and the mean is unsound if they are the majority.", "By our own rule, a cell is partly crystallised if its cations' strongest Bragg peak is over half a perfect crystal's. Glassy ones have 0.15 to 0.4 of it, and some lie between.", "The hybrid's gaps of these glasses can miss those of real films by about 2 eV either way. Silica's is 9.9 eV against a measured 8.9 (Afanas'ev and Stesmans, 2000)."], "why_null": "On silicon, melts by this potential put the conduction edges of Al₂O₃, AlN and ZrO₂ 0.9 to 1.7 eV below those from internal photoemission, so such melts' barriers are left null where the cations are mostly Al or mostly Zr.", "against_photoemission": "This very pair wasn't compared. In the check's ZrO₂ on Si, the insulator's conduction edge over the channel's valence edge is 0.57 eV below the median of 3 series of measurements (whose values span 1.0 eV), and the barrier for holes is 0.30 eV above the median of 3 series of measurements (whose values span 0.6 eV). Nitrogen moves the valence edge, and this design may miss by another amount.", "this_stack": {"electron_barrier_ev": null, "hole_barrier_ev": null, "r2scan_gap_at_one_k_point_ev": 0.903}, "mean_of_all_stacks": {"electron_barrier_ev": null, "hole_barrier_ev": null, "percent_with_a_gap": 90.0}, "partly_crystallised": false, "strongest_bragg_peak_of_the_cations": 0.247, "mean_atom_of_the_channel_faces": {"bonds_to_insulator_anions": 2.0, "bonds_to_insulator_cations": 0.125, "bonds_along_the_face": 0.0, "share_with_under_four_bonds": 0.0}, "largest_force_left_ev_angstrom": 0.401, "quench_ps": 14.1, "structure_from_learned_potential": {"lattice_angstrom": [[10.88, 0.0, 0.0], [0.0, 10.88, 0.0], [0.0, 0.0, 30.135]], "sites_fractional": [["Si", 0.0086, 0.0287, 0.4475], ["Si", 0.2266, 0.2225, 0.4488], ["Si", 0.0147, 0.5295, 0.455], ["Si", 0.2168, 0.7421, 0.4519], ["Si", 0.5214, 0.0202, 0.4473], ["Si", 0.7203, 0.2363, 0.452], ["Si", 0.4903, 0.5367, 0.4589], ["Si", 0.7222, 0.7272, 0.4521], ["Si", 0.1211, 0.3796, 0.4102], ["Si", 0.3727, 0.1223, 0.4043], ["Si", 0.1115, 0.8778, 0.4056], ["Si", 0.3643, 0.6361, 0.407], ["Si", 0.6072, 0.3848, 0.4125], ["Si", 0.8666, 0.1367, 0.4051], ["Si", 0.6291, 0.8755, 0.4054], ["Si", 0.8702, 0.625, 0.4068], ["Si", 0.9998, 0.2563, 0.3618], ["Si", 0.2476, 0.9949, 0.3609], ["Si", 0.9942, 0.748, 0.3606], ["Si", 0.2483, 0.5001, 0.3627], ["Si", 0.4989, 0.2537, 0.3623], ["Si", 0.7521, 0.001, 0.3606], ["Si", 0.4981, 0.7524, 0.3615], ["Si", 0.7449, 0.4952, 0.3634], ["Si", 0.125, 0.125, 0.3159], ["Si", 0.375, 0.375, 0.3159], ["Si", 0.125, 0.625, 0.3159], ["Si", 0.375, 0.875, 0.3159], ["Si", 0.625, 0.125, 0.3159], ["Si", 0.875, 0.375, 0.3159], ["Si", 0.625, 0.625, 0.3159], ["Si", 0.875, 0.875, 0.3159], ["Si", 0.0, 0.0, 0.2708], ["Si", 0.25, 0.25, 0.2708], ["Si", 0.0, 0.5, 0.2708], ["Si", 0.25, 0.75, 0.2708], ["Si", 0.5, 0.0, 0.2708], ["Si", 0.75, 0.25, 0.2708], ["Si", 0.5, 0.5, 0.2708], ["Si", 0.75, 0.75, 0.2708], ["Si", 0.125, 0.375, 0.2256], ["Si", 0.375, 0.125, 0.2256], ["Si", 0.125, 0.875, 0.2256], ["Si", 0.375, 0.625, 0.2256], ["Si", 0.625, 0.375, 0.2256], ["Si", 0.875, 0.125, 0.2256], ["Si", 0.625, 0.875, 0.2256], ["Si", 0.875, 0.625, 0.2256], ["Si", 0.0, 0.25, 0.1805], ["Si", 0.25, 0.0, 0.1805], ["Si", 0.0, 0.75, 0.1805], ["Si", 0.25, 0.5, 0.1805], ["Si", 0.5, 0.25, 0.1805], ["Si", 0.75, 0.0, 0.1805], ["Si", 0.5, 0.75, 0.1805], ["Si", 0.75, 0.5, 0.1805], ["Si", 0.125, 0.125, 0.1354], ["Si", 0.375, 0.375, 0.1354], ["Si", 0.125, 0.625, 0.1354], ["Si", 0.375, 0.875, 0.1354], ["Si", 0.625, 0.125, 0.1354], ["Si", 0.875, 0.375, 0.1354], ["Si", 0.625, 0.625, 0.1354], ["Si", 0.875, 0.875, 0.1354], ["Si", 0.9913, 0.0073, 0.0928], ["Si", 0.2543, 0.2504, 0.0893], ["Si", 0.0042, 0.499, 0.089], ["Si", 0.2497, 0.7477, 0.0899], ["Si", 0.5039, 0.9981, 0.0876], ["Si", 0.7515, 0.2459, 0.0882], ["Si", 0.4994, 0.4985, 0.0887], ["Si", 0.7455, 0.7561, 0.0894], ["Si", 0.1347, 0.3773, 0.0426], ["Si", 0.3809, 0.1255, 0.043], ["Si", 0.1184, 0.8838, 0.0521], ["Si", 0.3699, 0.6204, 0.0422], ["Si", 0.6288, 0.3724, 0.0435], ["Si", 0.8731, 0.1177, 0.0409], ["Si", 0.6291, 0.8804, 0.0381], ["Si", 0.8768, 0.6311, 0.0479], ["Si", 0.0312, 0.2232, 0.003], ["Si", 0.2272, 0.0143, 0.0053], ["Si", 0.9777, 0.7844, 0.0062], ["Si", 0.2734, 0.4745, 0.9899], ["Si", 0.4886, 0.2662, 0.9962], ["Si", 0.7765, 0.9789, 0.9863], ["Si", 0.5195, 0.7249, 0.9989], ["Si", 0.743, 0.519, 0.0028], ["Zr", 0.8344, 0.6098, 0.5412], ["O", 0.9848, 0.2911, 0.6089], ["Zr", 0.989, 0.6008, 0.7135], ["O", 0.3434, 0.9851, 0.5782], ["O", 0.9465, 0.984, 0.4929], ["O", 0.928, 0.8376, 0.8558], ["O", 0.9558, 0.984, 0.59], ["O", 0.7581, 0.6812, 0.8946], ["O", 0.6136, 0.5534, 0.7233], ["O", 0.913, 0.659, 0.7697], ["O", 0.0388, 0.294, 0.8632], ["O", 0.0955, 0.2009, 0.6883], ["Ti", 0.4748, 0.971, 0.8128], ["O", 0.1334, 0.9875, 0.7342], ["O", 0.2041, 0.7632, 0.7904], ["Zr", 0.2655, 0.7471, 0.9477], ["Zr", 0.5113, 0.8941, 0.6969], ["Ti", 0.2109, 0.8635, 0.84], ["O", 0.6633, 0.7797, 0.7216], ["Zr", 0.1933, 0.2051, 0.8292], ["N", 0.2589, 0.7948, 0.5034], ["O", 0.8114, 0.228, 0.7636], ["O", 0.2336, 0.5078, 0.8377], ["O", 0.2988, 0.2728, 0.8821], ["O", 0.7226, 0.2473, 0.6064], ["Ti", 0.7013, 0.6475, 0.6753], ["O", 0.1144, 0.7455, 0.6868], ["Ti", 0.4347, 0.2145, 0.7467], ["O", 0.3772, 0.8841, 0.8485], ["O", 0.9852, 0.2808, 0.9569], ["O", 0.2089, 0.4462, 0.5518], ["N", 0.6702, 0.5204, 0.8099], ["Zr", 0.739, 0.3927, 0.7539], ["Ti", 0.3813, 0.8786, 0.5338], ["O", 0.1161, 0.5003, 0.7518], ["O", 0.5865, 0.7425, 0.643], ["Zr", 0.5907, 0.6834, 0.775], ["N", 0.3753, 0.2845, 0.6941], ["O", 0.1456, 0.9614, 0.6399], ["N", 0.8679, 0.7229, 0.6743], ["Zr", 0.2623, 0.625, 0.658], ["O", 0.8806, 0.426, 0.803], ["O", 0.5397, 0.2198, 0.9456], ["N", 0.4614, 0.7463, 0.9445], ["Zr", 0.5166, 0.432, 0.8253], ["N", 0.3816, 0.3675, 0.974], ["N", 0.8748, 0.8611, 0.9712], ["Zr", 0.8108, 0.3818, 0.6407], ["N", 0.1279, 0.4796, 0.6657], ["O", 0.2651, 0.9248, 0.9648], ["N", 0.1541, 0.6597, 0.5974], ["Zr", 0.5914, 0.63, 0.9188], ["O", 0.7315, 0.0519, 0.9412], ["Ti", 0.212, 0.9075, 0.6928], ["O", 0.7612, 0.2708, 0.5028], ["O", 0.1316, 0.1191, 0.9877], ["Zr", 0.9316, 0.7497, 0.9131], ["O", 0.857, 0.4645, 0.703], ["Zr", 0.8425, 0.6062, 0.8276], ["Zr", 0.8425, 0.9128, 0.5392], ["Ti", 0.9182, 0.2595, 0.8191], ["O", 0.5441, 0.0891, 0.7207], ["O", 0.6681, 0.5548, 0.5493], ["O", 0.2866, 0.2556, 0.4965], ["O", 0.7112, 0.7652, 0.8141], ["Zr", 0.257, 0.5913, 0.7803], ["O", 0.358, 0.0068, 0.677], ["Zr", 0.0035, 0.1196, 0.6337], ["O", 0.6213, 0.0113, 0.8426], ["O", 0.0635, 0.7251, 0.9662], ["N", 0.9755, 0.5677, 0.8829], ["O", 0.784, 0.3135, 0.8813], ["Zr", 0.6591, 0.1447, 0.6676], ["O", 0.1322, 0.6214, 0.4711], ["Zr", 0.6814, 0.159, 0.8882], ["O", 0.6976, 0.0163, 0.5503], ["Zr", 0.9703, 0.105, 0.735], ["O", 0.5231, 0.1209, 0.6212], ["O", 0.6875, 0.9601, 0.671], ["O", 0.8549, 0.1774, 0.6737], ["O", 0.4961, 0.2877, 0.5467], ["O", 0.4723, 0.9553, 0.4924], ["O", 0.3544, 0.781, 0.6891], ["Ti", 0.3602, 0.095, 0.6224], ["O", 0.4117, 0.519, 0.5054], ["Ti", 0.1539, 0.5712, 0.8857], ["O", 0.6568, 0.3218, 0.6905], ["O", 0.9396, 0.9612, 0.6751], ["Ti", 0.3344, 0.3204, 0.5478], ["N", 0.4022, 0.523, 0.6256], ["O", 0.9447, 0.5044, 0.5019], ["O", 0.5412, 0.2688, 0.8621], ["Zr", 0.5476, 0.6103, 0.5951], ["O", 0.8925, 0.7587, 0.5792], ["N", 0.0486, 0.2111, 0.7827], ["Zr", 0.4884, 0.4424, 0.6818], ["O", 0.5477, 0.3316, 0.7673], ["O", 0.12, 0.1224, 0.4604], ["Ti", 0.8133, 0.8797, 0.7049], ["Zr", 0.0054, 0.8152, 0.6293], ["O", 0.9001, 0.5117, 0.6006], ["O", 0.8351, 0.1096, 0.8466], ["Zr", 0.9217, 0.3915, 0.9123], ["Zr", 0.802, 0.9374, 0.8216], ["O", 0.3401, 0.529, 0.7164], ["O", 0.4918, 0.4864, 0.8919], ["N", 0.7901, 0.761, 0.5007], ["N", 0.6281, 0.6139, 0.9839], ["N", 0.8521, 0.9601, 0.7583], ["Zr", 0.1958, 0.3457, 0.7149], ["O", 0.4394, 0.5938, 0.7989], ["O", 0.4884, 0.8598, 0.7653], ["N", 0.2245, 0.5448, 0.9418], ["O", 0.2788, 0.2279, 0.5955], ["N", 0.6637, 0.5126, 0.6391], ["Zr", 0.0791, 0.4595, 0.6016], ["Zr", 0.2671, 0.629, 0.5429], ["O", 0.1648, 0.0247, 0.8407], ["O", 0.6052, 0.634, 0.4626], ["O", 0.6159, 0.1281, 0.4663], ["O", 0.385, 0.0992, 0.795], ["N", 0.1778, 0.7473, 0.8872], ["Zr", 0.6518, 0.1922, 0.5486], ["Ti", 0.4262, 0.327, 0.9124], ["O", 0.422, 0.7322, 0.563], ["O", 0.8111, 0.4731, 0.9577], ["O", 0.2901, 0.3034, 0.7765]]}, "structure_after_r2scan": {"lattice_angstrom": [[10.88, 0.0, 0.0], [0.0, 10.88, 0.0], [0.0, 0.0, 30.135]], "sites_fractional": [["Si", 0.0055, 0.0232, 0.447], ["Si", 0.2253, 0.2152, 0.4507], ["Si", 0.0216, 0.5251, 0.4555], ["Si", 0.2229, 0.7375, 0.451], ["Si", 0.5195, 0.0178, 0.45], ["Si", 0.7181, 0.2361, 0.4525], ["Si", 0.4972, 0.5376, 0.4559], ["Si", 0.7275, 0.7276, 0.4553], ["Si", 0.1245, 0.3754, 0.4112], ["Si", 0.3728, 0.1199, 0.4059], ["Si", 0.1125, 0.8745, 0.4062], ["Si", 0.368, 0.6355, 0.4053], ["Si", 0.6095, 0.384, 0.4119], ["Si", 0.8643, 0.1348, 0.4059], ["Si", 0.6313, 0.8755, 0.4082], ["Si", 0.8731, 0.6244, 0.4091], ["Si", 0.9995, 0.2545, 0.3622], ["Si", 0.2474, 0.9943, 0.3612], ["Si", 0.994, 0.7464, 0.3609], ["Si", 0.2483, 0.4988, 0.3624], ["Si", 0.4985, 0.2518, 0.3625], ["Si", 0.7503, 0.0002, 0.3609], ["Si", 0.5016, 0.7546, 0.3615], ["Si", 0.7474, 0.4963, 0.3635], ["Si", 0.125, 0.125, 0.3159], ["Si", 0.375, 0.375, 0.3159], ["Si", 0.125, 0.625, 0.3159], ["Si", 0.375, 0.875, 0.3159], ["Si", 0.625, 0.125, 0.3159], ["Si", 0.875, 0.375, 0.3159], ["Si", 0.625, 0.625, 0.3159], ["Si", 0.875, 0.875, 0.3159], ["Si", 0.0, 0.0, 0.2708], ["Si", 0.25, 0.25, 0.2708], ["Si", 0.0, 0.5, 0.2708], ["Si", 0.25, 0.75, 0.2708], ["Si", 0.5, 0.0, 0.2708], ["Si", 0.75, 0.25, 0.2708], ["Si", 0.5, 0.5, 0.2708], ["Si", 0.75, 0.75, 0.2708], ["Si", 0.125, 0.375, 0.2256], ["Si", 0.375, 0.125, 0.2256], ["Si", 0.125, 0.875, 0.2256], ["Si", 0.375, 0.625, 0.2256], ["Si", 0.625, 0.375, 0.2256], ["Si", 0.875, 0.125, 0.2256], ["Si", 0.625, 0.875, 0.2256], ["Si", 0.875, 0.625, 0.2256], ["Si", 0.0, 0.25, 0.1805], ["Si", 0.25, 0.0, 0.1805], ["Si", 0.0, 0.75, 0.1805], ["Si", 0.25, 0.5, 0.1805], ["Si", 0.5, 0.25, 0.1805], ["Si", 0.75, 0.0, 0.1805], ["Si", 0.5, 0.75, 0.1805], ["Si", 0.75, 0.5, 0.1805], ["Si", 0.125, 0.125, 0.1354], ["Si", 0.375, 0.375, 0.1354], ["Si", 0.125, 0.625, 0.1354], ["Si", 0.375, 0.875, 0.1354], ["Si", 0.625, 0.125, 0.1354], ["Si", 0.875, 0.375, 0.1354], ["Si", 0.625, 0.625, 0.1354], ["Si", 0.875, 0.875, 0.1354], ["Si", 0.9939, 0.0049, 0.093], ["Si", 0.257, 0.2484, 0.0895], ["Si", 0.007, 0.4968, 0.0891], ["Si", 0.2504, 0.7468, 0.09], ["Si", 0.5057, 0.9969, 0.0878], ["Si", 0.7538, 0.2438, 0.0886], ["Si", 0.5005, 0.4978, 0.0883], ["Si", 0.7497, 0.7518, 0.0888], ["Si", 0.1397, 0.3766, 0.0428], ["Si", 0.3819, 0.1226, 0.0428], ["Si", 0.1221, 0.8829, 0.0521], ["Si", 0.3693, 0.6215, 0.0412], ["Si", 0.6316, 0.3701, 0.0438], ["Si", 0.8767, 0.1163, 0.0412], ["Si", 0.6327, 0.8795, 0.0384], ["Si", 0.8834, 0.6271, 0.0462], ["Si", 0.0353, 0.2222, 0.0046], ["Si", 0.2281, 0.0128, 0.0044], ["Si", 0.9865, 0.7813, 0.0055], ["Si", 0.2773, 0.4733, 0.9886], ["Si", 0.4906, 0.2648, 0.9975], ["Si", 0.7834, 0.9744, 0.9876], ["Si", 0.5214, 0.7266, 0.9996], ["Si", 0.7435, 0.5164, 0.0027], ["Zr", 0.8477, 0.6043, 0.5435], ["O", 0.9851, 0.2892, 0.6095], ["Zr", 0.9995, 0.5896, 0.7128], ["O", 0.3306, 0.953, 0.583], ["O", 0.9471, 0.9772, 0.4932], ["O", 0.9382, 0.8302, 0.8522], ["O", 0.9814, 0.9801, 0.5921], ["O", 0.7701, 0.6884, 0.895], ["O", 0.6287, 0.5498, 0.723], ["O", 0.9245, 0.65, 0.7692], ["O", 0.043, 0.2938, 0.8657], ["O", 0.098, 0.1989, 0.6922], ["Ti", 0.4815, 0.9669, 0.8146], ["O", 0.1104, 0.9777, 0.7427], ["O", 0.228, 0.7804, 0.7796], ["Zr", 0.2785, 0.7464, 0.9447], ["Zr", 0.5132, 0.9088, 0.6973], ["Ti", 0.2185, 0.8617, 0.8369], ["O", 0.6624, 0.7743, 0.7151], ["Zr", 0.1976, 0.2003, 0.831], ["N", 0.2699, 0.7829, 0.5029], ["O", 0.8163, 0.2257, 0.7653], ["O", 0.2423, 0.5131, 0.8344], ["O", 0.3066, 0.282, 0.8806], ["O", 0.6985, 0.2414, 0.6077], ["Ti", 0.7148, 0.6469, 0.6706], ["O", 0.1265, 0.7346, 0.6899], ["Ti", 0.4379, 0.2096, 0.7486], ["O", 0.3822, 0.876, 0.8491], ["O", 0.982, 0.2914, 0.9612], ["O", 0.229, 0.4192, 0.5589], ["N", 0.6776, 0.5202, 0.8103], ["Zr", 0.746, 0.3919, 0.755], ["Ti", 0.3864, 0.864, 0.5358], ["O", 0.1282, 0.4968, 0.752], ["O", 0.6295, 0.7321, 0.6284], ["Zr", 0.5991, 0.6825, 0.7725], ["N", 0.3864, 0.2841, 0.695], ["O", 0.1687, 0.9533, 0.6511], ["N", 0.8807, 0.7194, 0.6743], ["Zr", 0.2806, 0.6264, 0.6563], ["O", 0.8843, 0.4221, 0.8056], ["O", 0.5432, 0.2168, 0.9472], ["N", 0.4718, 0.7397, 0.9436], ["Zr", 0.5245, 0.4345, 0.8265], ["N", 0.388, 0.3676, 0.9743], ["N", 0.884, 0.8598, 0.9713], ["Zr", 0.8145, 0.3674, 0.6415], ["N", 0.1367, 0.4773, 0.6662], ["O", 0.271, 0.9214, 0.9647], ["N", 0.1701, 0.6455, 0.5961], ["Zr", 0.6105, 0.6236, 0.9215], ["O", 0.7362, 0.0478, 0.9429], ["Ti", 0.2127, 0.8923, 0.7124], ["O", 0.7562, 0.2727, 0.5036], ["O", 0.1328, 0.1182, 0.986], ["Zr", 0.9464, 0.7517, 0.912], ["O", 0.8687, 0.4518, 0.7027], ["Zr", 0.8521, 0.6074, 0.8277], ["Zr", 0.8555, 0.9086, 0.5426], ["Ti", 0.9191, 0.2545, 0.8229], ["O", 0.5549, 0.0921, 0.7262], ["O", 0.6865, 0.5311, 0.5482], ["O", 0.2788, 0.232, 0.5012], ["O", 0.7212, 0.7613, 0.8118], ["Zr", 0.2684, 0.598, 0.7774], ["O", 0.3398, 0.0042, 0.7029], ["Zr", 0.0157, 0.1224, 0.6353], ["O", 0.6267, 0.0046, 0.845], ["O", 0.0744, 0.7249, 0.9653], ["N", 0.9819, 0.5668, 0.8835], ["O", 0.7917, 0.3042, 0.8829], ["Zr", 0.6519, 0.1402, 0.6677], ["O", 0.1433, 0.6133, 0.471], ["Zr", 0.6841, 0.1526, 0.8901], ["O", 0.7119, 0.018, 0.5542], ["Zr", 0.9634, 0.1087, 0.7371], ["O", 0.4935, 0.0462, 0.6423], ["O", 0.6981, 0.9636, 0.6735], ["O", 0.8556, 0.1757, 0.671], ["O", 0.4736, 0.2469, 0.5584], ["O", 0.474, 0.9579, 0.4971], ["O", 0.3781, 0.7804, 0.6825], ["Ti", 0.3177, 0.0398, 0.6336], ["O", 0.4191, 0.5159, 0.5019], ["Ti", 0.1612, 0.5686, 0.8836], ["O", 0.6656, 0.3148, 0.6926], ["O", 0.9476, 0.9586, 0.6756], ["Ti", 0.3114, 0.2683, 0.5575], ["N", 0.4166, 0.519, 0.6282], ["O", 0.9606, 0.5021, 0.5045], ["O", 0.5497, 0.268, 0.8636], ["Zr", 0.5636, 0.5915, 0.592], ["O", 0.9146, 0.756, 0.5806], ["N", 0.0467, 0.197, 0.7878], ["Zr", 0.5022, 0.4405, 0.6833], ["O", 0.5496, 0.3313, 0.7689], ["O", 0.1149, 0.1183, 0.4601], ["Ti", 0.8188, 0.8768, 0.7049], ["Zr", 0.0185, 0.8159, 0.6326], ["O", 0.9042, 0.5097, 0.6035], ["O", 0.8386, 0.1033, 0.8484], ["Zr", 0.9235, 0.3918, 0.9132], ["Zr", 0.8071, 0.933, 0.8222], ["O", 0.3494, 0.5316, 0.7166], ["O", 0.5044, 0.4854, 0.8936], ["N", 0.792, 0.7579, 0.5056], ["N", 0.63, 0.6161, 0.9883], ["N", 0.8475, 0.9586, 0.7578], ["Zr", 0.2079, 0.3446, 0.7138], ["O", 0.449, 0.5952, 0.798], ["O", 0.5008, 0.8599, 0.7669], ["N", 0.2323, 0.5429, 0.9394], ["O", 0.2433, 0.1745, 0.6058], ["N", 0.6689, 0.4997, 0.6403], ["Zr", 0.0853, 0.463, 0.6031], ["Zr", 0.2811, 0.6091, 0.5388], ["O", 0.1739, 0.0194, 0.8441], ["O", 0.6092, 0.6355, 0.4644], ["O", 0.6114, 0.1301, 0.469], ["O", 0.3914, 0.0968, 0.7994], ["N", 0.1805, 0.7454, 0.8835], ["Zr", 0.6477, 0.1843, 0.5468], ["Ti", 0.4353, 0.3267, 0.9124], ["O", 0.4305, 0.7138, 0.5611], ["O", 0.7906, 0.4768, 0.9526], ["O", 0.286, 0.2888, 0.7751]]}, "definitions": "The barrier for holes is the channel's valence edge less the insulator's, and that for electrons is the insulator's conduction edge less the channel's. By our own rule, the glass's valence edge passes over one filled level for every 20 anions, which in oxides usually puts it 0.2 to 0.7 eV under the highest, and with nitrogen can put it further. Its conduction edge passes over up to as many empty levels that are spread over fewer than ten atoms.", "run_times": ["r²SCAN and HSE06 on the channel's crystal in our DFT code (8 atoms): 26 s on 16 vCPUs (Intel Xeon).", "melt, quench and vibrations of the glass with PET-MAD, 6 runs (104 atoms): 1,707 to 2,319 s each on 4 vCPUs (AMD EPYC).", "r²SCAN relaxation of the glass in our DFT code, 6 runs (104 atoms): 176 to 435 s each on 16 vCPUs (AMD EPYC, Intel Xeon).", "levels of the glass in our DFT code, once with HSE06 and twice with dielectric-dependent PBE0, 6 runs (104 atoms): 239 to 404 s each on 16 vCPUs (AMD EPYC, Intel Xeon).", "melt and quench of the insulator on the channel with PET-MAD, 10 runs (215 atoms): 553 to 1,482 s each on 16 vCPUs (AMD EPYC, Intel Xeon).", "r²SCAN relaxation of the stack in our DFT code, 10 runs (215 atoms): 117 to 419 s each on 16 vCPUs (AMD EPYC, Intel Xeon)."]}